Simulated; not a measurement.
{"formula": "Ca2Pt2AsP", "space_group": "Pmc2_1", "property": "relaxed structure and formation energy", "method": {"name": "r²SCAN", "program": "our DFT code", "known_error": "On compounds other than oxides and halides in our tests, it missed measured formation enthalpies by 0.06 eV per atom and volumes by 1.6% on average. Its competing phases and elements may have used any of our builds. Put on one zero, their energies agreed within 0.13 meV per atom in nine of ten, but about one magnetic run in fifty ended in another state."}, "notes": ["A learned potential took the relaxation's first steps, and DFT finished it. No distortion of lower symmetry was looked for, except any that an order of spins or orbitals brings, so the crystal may be unstable against one.", "The values with spin–orbit coupling rest on a further run, with no atom moved. All the others leave it out. In our tests on six compounds, our DFT code and VASP differed by 0.01 eV per atom on average in the coupling's effect on the formation energy.", "The hull is built from a list of measured and predicted phases of these elements, in the same method. Most of those were relaxed by a learned potential and then loosely by DFT, which in a few left the potential's cell as it was.", "In our tests the cohesive energies of 22 transition metals missed by 0.4 eV per atom on average, and a compound carries its elements' errors in proportion.", "A label such as Ca1 counts that element's sites, in the structure's order.", "Our list of phases has no other structure of this formula, so none was compared."], "caution": "Some of these results are doubtful; see the notes after them.", "values": {"formation_energy_eV_per_atom": -1.252, "energy_above_hull_meV_per_atom": 0, "cohesive_energy_eV_per_atom": 4.88, "band_gap_eV": 0.0, "states_at_fermi_level_per_eV_per_atom": 0.08, "unenhanced_sommerfeld_coefficient_mJ_per_K2_per_mol_of_atoms": 0.18, "density_g_per_cm3": 7.76, "volume_Å3_per_atom": 20.54, "magnetic_order": "none", "formation_energy_with_spin_orbit_eV_per_atom": -1.233, "band_gap_with_spin_orbit_eV": 0.0, "states_at_fermi_level_with_spin_orbit_per_eV_per_atom": 0.09, "dimensions_of_bonding": 3, "is_polar": true, "nearest_neighbours_Å": {"Pt–P": 2.26, "Pt–As": 2.53, "Ca–P": 3.01, "Ca–Pt": 3.05}, "neighbours": {"Ca1": "6 Pt (2 at 3.05, 2 at 3.06 and 2 at 3.34 Å), 4 As (2 at 3.06 and 2 at 3.07 Å) and 2 Ca at 3.68 Å", "Ca2": "4 P (2 at 3.01 and 2 at 3.03 Å) and 2 As at 3.18 Å [CaP₄As₂ trigonal prism]", "Pt1": "1 P at 2.26 Å, 2 As at 2.53 and 2.54 Å, 1 Pt at 2.85 Å and 6 Ca (2 at 3.06, 2 at 3.30 and 2 at 3.34 Å)", "Pt2": "2 P at 2.28 Å (102° apart), 1 As at 2.54 Å, 1 Pt at 2.85 Å and 2 Ca at 3.05 Å", "As": "3 Pt (1 at 2.53 and 2 at 2.54 Å) and 6 Ca (2 at 3.06, 2 at 3.07 and 2 at 3.18 Å)", "P": "3 Pt (1 at 2.26 and 2 at 2.28 Å) and 4 Ca (2 at 3.01 and 2 at 3.03 Å)"}, "lowest_mixture_of_other_formulas": [{"formula": "CaPtAs", "space_group": "I4_1md", "share_of_atoms": 0.5, "formation_energy_eV_per_atom": -1.153, "structure_is_from": "Alexandria"}, {"formula": "CaPtP", "space_group": "Pmc2_1", "share_of_atoms": 0.5, "formation_energy_eV_per_atom": -1.29, "structure_is_from": "the Materials Project"}], "energy_above_that_mixture_meV_per_atom": -31}, "structure": {"cell": {"a": 4.374, "b": 8.434, "c": 6.683}, "sites": [["Ca", "2a", 0, 0.0909, 0], ["Ca", "2a", 0, 0.376, 0.4383], ["Pt", "2b", 0.5, 0.1651, 0.6941], ["Pt", "2b", 0.5, 0.3391, 0.0599], ["As", "2b", 0.5, 0.1189, 0.3199], ["P", "2b", 0.5, 0.4309, 0.7398]], "relaxed_in": "r²SCAN", "before_relaxation": {"source": "a calculated one, made by putting other elements into a structure from the Materials Project or the Crystallography Open Database and relaxing it with the learned potential PET-OMat", "space_group": "Pmc2_1", "cell": {"a": 4.373, "b": 8.539, "c": 6.741}, "sites": [["Ca", "2a", 0, 0.0903, 0], ["Ca", "2a", 0, 0.3732, 0.4373], ["Pt", "2b", 0.5, 0.1649, 0.6926], ["Pt", "2b", 0.5, 0.3391, 0.0607], ["As", "2b", 0.5, 0.1186, 0.3181], ["P", "2b", 0.5, 0.4304, 0.7395]]}}, "notes_on_the_results": {"notes": ["The states at the Fermi level are averaged over about 0.1 eV. Its bands overlap so little that this average may be what gives it most of them, so they and the Sommerfeld coefficient are only rough.", "Through its 4 As, Ca1 shares edges with 6 Ca and 2 Pt, and corners with 8 Ca (Ca–As–Ca 136 to 142°) and 8 Pt. Through its 2 As and 4 P, Ca2 shares faces with 2 Ca, edges with 4 Ca and 6 Pt, and corners with 8 Ca (Ca–As/P–Ca 136 to 154°) and 6 Pt. Through its 2 As and 1 P, Pt1 shares edges with 4 Ca, and corners with 8 Ca and 6 Pt (Pt–P/As–Pt 78 to 140°). Through its 1 As and 2 P, Pt2 shares edges with 4 Ca, and corners with 6 Ca and 6 Pt (Pt–P/As–Pt 78 to 142°).", "The formation energy is relative to fcc Ca, fcc Pt, black As (not its usual form) and black P (measured enthalpies usually start from red P or else from white P, which lies higher).", "No lower state came from starting with parallel spins.", "It has no gap, as the valence and conduction bands overlap, by at least 0.16 eV.", "With spin–orbit coupling it has no gap, as the valence and conduction bands overlap by at least 0.26 eV. Without it there is none, as they overlap by at least 0.16 eV. The two overlaps come from different k-points, so a change in them needn't all be the coupling's.", "Its bands, in r²SCAN, touch or overlap only slightly, and that functional can close a real gap."]}, "run_times": {"relaxation_and_ground_state": ["The learned potential PET-MAD, first guess at the structure, which DFT may not use (12 atoms): 16 s on 4 vCPUs (AMD EPYC).", "Our DFT code, r²SCAN single point, 4 runs (12 atoms): from 20 s (144 k-points, light settings) to 39 s (144 k-points, spin-polarised, light settings) on 4 vCPUs (AMD EPYC), summing to 1.9 min.", "Our DFT code, r²SCAN single point (12 atoms, 400 k-points): 18 s on 16 vCPUs (AMD EPYC).", "Our DFT code, r²SCAN relaxation (12 atoms, 144 k-points, 7 steps): 19 s on 16 vCPUs (AMD EPYC).", "Our DFT code, r²SCAN single point with band energies, 2 runs (12 atoms, 200 k-points): 25 s (bands at 176 k-points) and 31 s (bands at 541 k-points) on 16 vCPUs (AMD EPYC).", "Our DFT code, r²SCAN single point with band energies (12 atoms, 200 k-points, bands at 18 k-points): 29 s on 4 vCPUs (AMD EPYC).", "Our DFT code, r²SCAN single point with density of states (12 atoms, 108 k-points, 864-point k-mesh for the density of states): 18 s on 16 vCPUs (AMD EPYC).", "Our DFT code, r²SCAN+SOC single point with density of states (12 atoms, 108 k-points, 864-point k-mesh for the density of states): 71 s on 16 vCPUs (AMD EPYC).", "Our DFT code, r²SCAN+SOC single point with band energies (12 atoms, 108 k-points, bands at 14 k-points): 23 s on 16 vCPUs (AMD EPYC).", "Together these used 65 vCPU-minutes."]}}